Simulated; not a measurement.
{"formula": "Tl2AuInBr6", "space_group": "P1", "property": "band gap", "method": {"name": "HSE06, without phonons or spin–orbit coupling, but for the values that name the coupling", "program": "dft", "known_error": "In our tests on 150 semiconductors to which it gave 1 to 4 eV, HSE06 missed the measured gap by 0.3 eV on average, and was up to about 1 eV too narrow in ionic ones."}, "notes": ["HSE06's band edges were sought on its k-mesh, at points where the ground state's bands lie at or near their edges, and where its own levels pointed to a narrower gap. So a place that symmetry doesn't fix is usually taken from those bands, and is only rough.", "The change that spin–orbit coupling makes to the gap is from HSE06 made self-consistent with it.", "In our tests on five halides of Tl or Pb, HSE06's gap with the coupling was 0.4 to 1.0 eV narrower than the measured one.", "Coordinates of k are in the reciprocal axes of the conventional cell."], "structure": {"cell": {"a": 7.535, "b": 7.428, "c": 7.564, "alpha": 59.45, "beta": 60.27, "gamma": 84.68}, "sites": [["Tl", "1a", 0, 0, 0], ["Tl", "1a", 0.3957, 0.481, 0.0914], ["Au", "1a", 0.2041, 0.728, 0.7704], ["In", "1a", 0.7211, 0.2336, 0.5382], ["Br", "1a", 0.0412, 0.0502, 0.4176], ["Br", "1a", 0.3966, 0.413, 0.5723], ["Br", "1a", 0.5458, 0.9666, 0.4709], ["Br", "1a", 0.5359, -0.0435, 0.998], ["Br", "1a", 0.8709, 0.4773, 0.0318], ["Br", "1a", 0.9387, 0.5314, 0.4817]], "relaxed_in": "r²SCAN+rVV10", "starting_structure": "a calculated one from the Alexandria database"}, "values": {"band_gap_eV": 2.76, "gap_type": "indirect", "valence_top_at": "near k = (0.31, 0.2, 0.01)", "conduction_bottom_at": "Γ", "least_direct_gap_eV": 3.06, "least_direct_gap_at": "Γ", "band_gap_with_spin_orbit_eV": 2.68, "least_direct_gap_with_spin_orbit_eV": 2.97}, "ground_state": {"method": "r²SCAN+rVV10", "program": "dft", "energy_above_hull_meV_per_atom": 36, "band_gap_eV": 2.22, "band_gap_with_spin_orbit_eV": 2.14, "magnetic_order": "none"}, "run_times": {"this_property": ["HSE06 single point with band energies, 2 runs (10 atoms, 3×3×3 k-mesh): 11 s (bands at 8 k-points) and 22 s (bands at 1 k-point) on 16 vCPUs.", "HSE06+SOC single point with band energies (10 atoms, 3×3×3 k-mesh, bands at 1 k-point): 59 s on 16 vCPUs (AMD EPYC).", "Together these used 25 vCPU-minutes."]}}